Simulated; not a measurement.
{"title": "Solution and diffusion of He in amorphous Ti₃₇Al₂₇C₃₆", "host": "amorphous Ti₃₇Al₂₇C₃₆", "guest": "He", "method": "Plane-wave PAW DFT in VASP 6.6.1, as means over periodic cells of 100 to 120 atoms that learned potentials quenched. The learned potential PET-MAD-S 1.6 mapped the guest's sites and hops. r²SCAN chose among them, and relaxed the lowest site and the highest saddle. PBEsol and RPBE are single points on those structures, scaled to their own volumes of the host, and may themselves prefer others. The searches, relaxations and vibrations used 400 eV, the k-point (¼, ¼, ¼), Gaussian smearing of 0.15 eV and, for most elements, cheaper PAW files. The final single points used 500 eV, a shifted 2×2×2 mesh and smearing of 0.1 eV, extrapolated to none, with the files He_GW, C_GW_new, Al, Ti_sv. Atoms were moved without spin. r²SCAN's final run was repeated from starting moments for the glass alone, and for another structure if that or a rough test of its own gained over 0.01 eV. The lower counts, and the other methods have no spin. r²SCAN favours moments, so a few μB in a cell needn't mean that the real glass is magnetic. The potential's own forces on the glass alone were subtracted from it, and we added weak springs against the glass's rearrangements, which it puts too low. Sites and tops were ranked by DFT's single points, less the potential's estimate of their further relaxation, and it also chose the steps of DFT's relaxations. The highest saddle was converged on DFT's forces, has a negative curvature along its mode, and was relaxed to both sides. The energies of the other sites and tops are r²SCAN's single points at structures that the potential relaxed, and so are too high, and can lie over the converged saddle. The chain's neighbours and jumps are all the potential's, and its sample of places is spread evenly over the potential's ranking.", "lab_check": "This sort of case hasn't been checked against measurements. For H in metallic glasses, the same calculation mostly gave barriers that were too high, by 30 to 80%, and too low a D.", "known_errors": "Six cells with H, O or F were repeated in r²SCAN in four ways: on a 3×3×3 mesh, at 600 eV with more exact PAW files, relaxed on the final settings, and in a second program (our DFT code). The activation energy of diffusion moved by at most 0.08 eV or 6%, and the solution energy by at most 0.03 eV or 14% for H, and 0.11 eV or 3% for O and F. The search can err by more. A harder map, from another seed, changed neither energy in three cells with H. In six with O or F it left the solution energy alone, and changed the activation energy by −7 to +3%, or once by −13% through a fall of the glass's own. In three with Cl it moved the solution energy by −0.9 to +0.2 eV (up to 70%), and the activation energy by −8 to +39%. Relaxing four more sites in DFT gave a lower total energy in 2 of 12 cells with O or F, by 8 and 24% of the activation energy, perhaps through falls of the glass's own. No other guest had these tests. They came before a further search, with the guest in each host atom's place, which a cell names if it had it. Between the cells of one glass, the activation energy of diffusion has a standard deviation of about 15%. The solution energy's is 0.06 eV for H in alloys and 0.2 eV in nitrides and carbides (of a typical 0.4 eV), 0.2 to 0.3 eV for N, O and F (about 10%), 0.3 to 0.4 eV for B, C and Cl (35 to 50%), and 0.2, 0.45 and 0.7 eV for He, S and Ar (about 20%). Br's is 0.7 eV, as large as its typical value. A smaller difference between two hosts may be chance.", "the_host": {"cells": "3 periodic cells with no surface, chosen from four or five for a low energy and no strong Bragg peak, though so small a cell can be partly ordered or demixed. Learned potentials quenched them from the melt (NEP89, under 1 GPa, at about 8 and 10 K/ps; PET-MAD-S 1.6 at about 200 K/ps). The learned PET-MAD-S 1.6 annealed each briefly and kept whichever of 550 or more local disturbances, swaps of unlike atoms among them, lowered it, and r²SCAN relaxed it to about zero stress, in our DFT code, which also gave its density and modulus. Such a glass can still settle further, and a deposited film can be more porous, less pure or crystalline.", "atoms_in_a_cell": {"Al": 30, "C": 40, "Ti": 40}, "density_g_cm3": 3.9, "rough_bulk_modulus_GPa": 140}, "definitions": "The guest is one added, neutral atom in a cell of fixed size. No atom is taken out, so a slow reaction with the film could end lower. Its solution energy is that of the lowest site found, over the glass and one atom's share of He gas, in the same method. The activation energy of permeation is that of the highest saddle on the lowest chain of hops found that repeats without end, in whichever direction is easiest, from the same zero, and can be negative. That of diffusion is the difference of the two. Both are for a dilute guest that has found the lowest site, with no pores, surfaces or other guests, and none of the three includes vibrations. A chain restores the glass once in each period, so any easier way that leaves it changed, as by trading places with its atoms, is missed. Sites at which the potential shows that the glass has had a fall of its own aren't used. Where DFT still finds that the glass's moves at the site or the saddle lower it without the guest, that energy counts from the lower glass. The guest's own damage can hide such a fall, and none is taken out of the total energies of the chain and the other places. Vibrations are the guest's own, harmonic, with the host held, and at the saddle the two highest count. All three can be real there, since the unstable mode also moves the host. A zero-point term is to be added to its energy. D can be off by several orders of magnitude, and by most when cold. It's the chain's mean squared jump times the quantum harmonic rate from the lowest site over the highest saddle, with no tunnelling, no other sites filled and no other saddles. Its mean over the cells is geometric. A partial volume comes from the rise in pressure and the host's rough bulk modulus, and so does the estimated change at a relaxed volume, which isn't included in any value. Neighbours are at most 15% farther than the nearest atom, or 28% once each distance is divided by the sum of the two covalent radii. atoms_near gives the x, y and z from the guest, in Å, of the atoms within 3.4 Å. Charges are Bader's.", "means_over_the_cells": {"solution_energy_eV": {"r²SCAN": 1.4, "PBEsol": 1.37, "RPBE": 1.54}, "activation_energy_of_permeation_eV": {"r²SCAN": 2.81, "PBEsol": 2.67, "RPBE": 2.84}, "activation_energy_of_diffusion_eV": {"r²SCAN": 1.42, "PBEsol": 1.3, "RPBE": 1.31}, "zero-point_terms_eV": {"r²SCAN": {"solution_energy": 0.09, "activation_energy_of_permeation": 0.07, "activation_energy_of_diffusion": -0.01}}, "log10_of_D_in_m²_per_s": {"25 °C": {"r²SCAN": -30.4, "PBEsol": -28.5, "RPBE": -28.6, "spread": 1.9}, "100 °C": {"r²SCAN": -25.6, "PBEsol": -24.1, "RPBE": -24.1, "spread": 1.5}, "400 °C": {"r²SCAN": -17.1, "PBEsol": -16.2, "RPBE": -16.3, "spread": 0.8}}, "log10_of_the_ideal_gas's_pressure_in_bar_that_half_fills_the_lowest_site": {"25 °C": {"r²SCAN": 30.4, "PBEsol": 29.9, "RPBE": 32.7, "spread": 2.8}, "100 °C": {"r²SCAN": 25.5, "PBEsol": 25.1, "RPBE": 27.4, "spread": 2.3}, "400 °C": {"r²SCAN": 16.8, "PBEsol": 16.6, "RPBE": 17.9, "spread": 1.3}}}, "methods_agree_on_the_sign_of": {"solution_energy": true, "activation_energy_of_permeation": true}, "methods'_spread_as_a_%_of_the_activation_energy_of_diffusion": 8, "by_cell": {"cell 1": {"search": "On the potential, 220 starts, 100 shakes of the lower sites and 293 rough paths gave sites at 58 places over 1 Å apart, and 34 saddles. No saddles were found to join 14 of the paths that were refined, which count by their highest points. Of its 95 minima, 1 wasn't used, as the glass there had made a move that, on the potential, also lowers it without the guest. In its further search for the lowest site, 1166 starts had the guest in a host atom's place, and that atom in a hole beside it.", "solution_energy_eV": {"r²SCAN": 1.34, "PBEsol": 1.35, "RPBE": 1.5}, "activation_energy_of_permeation_eV": {"r²SCAN": 2.65, "PBEsol": 2.56, "RPBE": 2.64}, "activation_energy_of_diffusion_eV": {"r²SCAN": 1.31, "PBEsol": 1.21, "RPBE": 1.14}, "r²SCAN": {"lowest_site": {"neighbours_Å": "Ti 1.99", "charge_e": -0.1, "cell's_moment_μB": {"with_the_guest": 0.0, "glass_alone": 0.0}, "wavenumbers_per_cm": "309, 337, 537", "partial_volume_Å³": 7.3, "estimated_change_at_a_relaxed_volume_eV": -0.01, "host's_largest_move_Å": "Al 3.27", "without_the_guest": "the glass relaxes to another state, at +0.52 eV on the searches' settings", "atoms_near": "Ti -0.74 1.48 1.11; C 0.21 -2.56 -0.11; C -0.33 2.54 -0.61; Ti 0.78 1.57 -1.98; Al 1.35 -1.87 -1.52; Ti 1.72 -1.95 1.30; Al -1.46 -2.28 -1.26; Al 2.94 -0.06 -0.83; Al -2.14 1.81 -1.23; Ti -2.99 -0.48 0.62; Al 0.88 0.03 3.05; Al -1.51 -0.66 2.84; C 2.59 1.98 -0.82"}, "highest_saddle": {"neighbours_Å": "Al 2.14, Al 2.15, Al 2.20, C 2.24, C 2.35, Ti 2.51, Ti 2.53, Ti 2.95, Ti 3.17, Ti 3.20", "charge_e": -0.16, "cell's_moment_μB": {"with_the_guest": 0.0, "glass_alone": 0.0}, "wavenumbers_per_cm": "140i, 552, 610", "partial_volume_Å³": 9.9, "estimated_change_at_a_relaxed_volume_eV": -0.03, "host's_largest_move_Å": "Ti 0.60", "without_the_guest": "the glass relaxes to another state, at -0.02 eV on the searches' settings", "atoms_near": "Al -1.71 0.87 -0.94; Al -0.51 -2.05 -0.39; Al 1.71 -0.49 1.30; C -0.01 -1.65 1.50; C 1.96 1.27 0.28; Ti 0.07 2.51 -0.07; Ti 1.75 0.70 -1.69; C -1.98 -1.04 -1.22; Ti -0.79 0.41 2.82; Ti -0.20 -1.10 -2.96; Ti -3.00 -0.79 0.80"}, "total_energies_over_the_lowest_site's_on_the_searches'_settings_eV": {"an_even_sample_of_the_places": [["1 Ti", 0.25], ["2 Ti", 0.62], ["1 Ti", 0.64], ["3 Ti", 0.61], ["1 Ti", 1.22], ["1 Al, 2 Ti", 1.07], ["1 Al, 1 Ti", 1.31], ["2 Ti", 1.45], ["1 C, 3 Ti", 1.84], ["1 Al, 3 Ti", 2.13]], "one_period_of_the_chain": [{"from": "2 Ti", "site_eV": 0.36, "jump_Å": 3.3, "through": "3 Al, 2 C, 3 Ti", "converged_saddle_eV": 1.16}, {"from": "1 Al, 1 Ti", "site_eV": 0.68, "jump_Å": 1.4, "through": "1 Al, 3 Ti", "top_eV": 0.75}, {"from": "3 Ti", "site_eV": 0.61, "jump_Å": 0.3, "through": "2 Ti", "top_eV": 0.8}, {"from": "2 Ti", "site_eV": 0.62, "jump_Å": 2.9, "through": "2 Ti", "top_eV": 1.3}, {"from": "3 Ti", "site_eV": 0.61, "jump_Å": 2.3, "through": "2 Al, 1 C, 2 Ti", "top_eV": 0.78}, {"from": "2 Ti", "site_eV": 0.56, "jump_Å": 2.0, "through": "2 Ti", "top_eV": 0.89}, {"from": "1 Ti", "site_eV": 0.35, "jump_Å": 0.2, "through": "1 Ti", "top_eV": 0.39}, {"from": "1 Ti", "site_eV": 0.17, "jump_Å": 2.5, "through": "2 Ti", "top_eV": 0.87}, {"from": "2 Ti", "site_eV": 0.52, "jump_Å": 1.4, "through": "2 Ti", "top_eV": 0.71}, {"from": "1 Ti", "site_eV": 0.21, "jump_Å": 1.8, "through": "2 Ti", "top_eV": 0.88}, {"from": "2 Ti", "site_eV": 0.58, "jump_Å": 2.4, "through": "2 Ti", "top_eV": 0.96}, {"from": "1 Ti", "site_eV": 0.99, "jump_Å": 1.7, "saddle": "none on the potential"}]}}}, "cell 2": {"search": "On the potential, 220 starts, 100 shakes of the lower sites and 255 rough paths gave sites at 58 places over 1 Å apart, and 48 saddles. No saddles were found to join 4 of the paths that were refined, which count by their highest points. In its further search for the lowest site, 1148 starts had the guest in a host atom's place, and that atom in a hole beside it.", "solution_energy_eV": {"r²SCAN": 1.58, "PBEsol": 1.5, "RPBE": 1.72}, "activation_energy_of_permeation_eV": {"r²SCAN": 2.93, "PBEsol": 2.79, "RPBE": 2.98}, "activation_energy_of_diffusion_eV": {"r²SCAN": 1.35, "PBEsol": 1.29, "RPBE": 1.26}, "r²SCAN": {"lowest_site": {"neighbours_Å": "Ti 1.87", "charge_e": -0.12, "cell's_moment_μB": {"with_the_guest": 0.0, "glass_alone": 0.0}, "wavenumbers_per_cm": "355, 464, 932", "partial_volume_Å³": 5.5, "estimated_change_at_a_relaxed_volume_eV": -0.02, "host's_largest_move_Å": "Al 0.45", "without_the_guest": "the glass relaxes back", "atoms_near": "Ti 1.63 0.02 -0.92; Al -2.15 0.91 0.60; Al 0.16 -2.46 -0.30; C 2.09 1.33 0.79; Al -0.66 2.31 -1.16; Ti 0.41 2.47 1.50; Al -1.99 0.26 -2.18; Al 0.01 -1.86 2.39; Al -2.31 -1.81 0.76; C 1.15 1.99 -2.04; Al -0.93 0.48 3.03; Ti 1.83 0.31 2.64; Al 2.40 -2.05 0.99"}, "highest_saddle": {"neighbours_Å": "Ti 1.80", "charge_e": -0.16, "cell's_moment_μB": {"with_the_guest": 0.0, "glass_alone": 0.0}, "wavenumbers_per_cm": "303, 443, 772", "partial_volume_Å³": 8.9, "estimated_change_at_a_relaxed_volume_eV": -0.03, "host's_largest_move_Å": "Al 0.61", "without_the_guest": "the glass relaxes back", "atoms_near": "Ti -1.40 -0.78 -0.81; Al 0.83 0.68 -1.87; Al 0.88 1.31 1.75; Al 0.49 -1.56 1.78; C -2.55 0.26 0.56; Al 0.77 -2.58 -0.81; Ti -1.93 2.22 0.27; Ti -1.82 0.23 2.50; Al 2.79 -1.57 0.46; C -0.83 2.32 2.11; Al 2.04 2.54 -0.34; Al -1.71 1.14 -2.61"}, "total_energies_over_the_lowest_site's_on_the_searches'_settings_eV": {"an_even_sample_of_the_places": [["1 Ti", 0.66], ["1 Ti", 0.41], ["1 Al, 1 Ti", 0.51], ["1 Al, 1 C, 2 Ti", 0.7], ["1 Al, 1 Ti", 0.88], ["1 Al, 1 C, 3 Ti", 1.15], ["2 Ti", 1.03], ["1 Ti", 1.25], ["3 Ti", 1.79], ["4 Ti", 2.26]], "one_period_of_the_chain": [{"from": "1 Ti", "site_eV": 1.22, "jump_Å": 3.0, "through": "1 Ti", "converged_saddle_eV": 1.41}, {"from": "2 Ti", "site_eV": 0.74, "jump_Å": 3.1, "through": "1 Al, 1 Ti", "top_eV": 1.25}, {"from": "1 Ti", "site_eV": 0.89, "jump_Å": 1.3, "through": "1 Al, 1 Ti", "top_eV": 0.95}, {"from": "3 Al, 1 Ti", "site_eV": 0.87, "jump_Å": 1.5, "through": "6 Al, 1 Ti", "top_eV": 1.07}, {"from": "7 Al, 1 C, 2 Ti", "site_eV": 0.55, "jump_Å": 3.2, "through": "3 Al, 1 C, 2 Ti", "top_eV": 1.31}, {"from": "1 C, 1 Ti", "site_eV": 1.24, "jump_Å": 0.1, "through": "1 C, 1 Ti", "top_eV": 1.29}, {"from": "1 C, 1 Ti", "site_eV": 0.77, "jump_Å": 0.5, "through": "1 Ti", "top_eV": 0.83}, {"from": "1 Ti", "site_eV": 0.66, "jump_Å": 0.0, "through": "1 Ti", "top_eV": 0.53}, {"from": "1 Ti", "site_eV": 0.51, "jump_Å": 3.3, "through": "1 Ti", "top_eV": 1.45}, {"from": "1 Ti", "site_eV": 1.11, "jump_Å": 0.2, "saddle": "none on the potential"}]}}}, "cell 3": {"search": "On the potential, 220 starts, 100 shakes of the lower sites and 272 rough paths gave sites at 57 places over 1 Å apart, and 52 saddles. No saddles were found to join 4 of the paths that were refined, which count by their highest points. In its further search for the lowest site, 1138 starts had the guest in a host atom's place, and that atom in a hole beside it.", "solution_energy_eV": {"r²SCAN": 1.27, "PBEsol": 1.26, "RPBE": 1.4}, "activation_energy_of_permeation_eV": {"r²SCAN": 2.86, "PBEsol": 2.68, "RPBE": 2.92}, "activation_energy_of_diffusion_eV": {"r²SCAN": 1.59, "PBEsol": 1.42, "RPBE": 1.52}, "r²SCAN": {"lowest_site": {"neighbours_Å": "Al 1.98, Ti 3.09", "cell's_moment_μB": {"with_the_guest": 0.0, "glass_alone": 0.0}, "wavenumbers_per_cm": "282, 438, 494", "partial_volume_Å³": 5.7, "estimated_change_at_a_relaxed_volume_eV": -0.01, "host's_largest_move_Å": "Al 0.38", "without_the_guest": "the glass relaxes back", "atoms_near": "Al -1.51 0.44 -1.20; C -0.09 1.71 1.66; C 1.13 0.39 -2.13; Al 2.25 -0.82 -0.94; Al 0.65 -2.36 0.97; Al 2.50 0.81 1.02; C -2.89 0.22 0.20; Al -2.25 -1.39 1.23; Al -0.29 -0.51 2.94; C 1.16 2.30 1.56; Ti -2.04 1.33 1.91; C -1.85 -1.30 -2.27; C 1.51 -2.76 -0.80; Ti 0.10 -1.14 -3.11"}, "highest_saddle": {"neighbours_Å": "Ti 1.82", "charge_e": -0.17, "cell's_moment_μB": {"with_the_guest": 0.0, "glass_alone": 0.0}, "wavenumbers_per_cm": "244, 472, 698", "partial_volume_Å³": 9.1, "estimated_change_at_a_relaxed_volume_eV": -0.03, "host's_largest_move_Å": "Al 0.39", "without_the_guest": "the glass relaxes back", "atoms_near": "Ti -1.47 -0.82 -0.70; Al 0.35 -0.26 2.13; Al 0.60 1.01 -2.05; Al -0.02 2.34 0.82; Ti 0.82 -2.66 0.48; Al 1.01 -1.48 -2.18; Al 2.81 -0.07 -0.53; C -0.38 -2.55 -1.28; Al -2.47 0.18 1.98"}, "total_energies_over_the_lowest_site's_on_the_searches'_settings_eV": {"an_even_sample_of_the_places": [["2 Al, 4 C, 3 Ti", 0.49], ["1 Ti", 0.8], ["4 Al, 2 C, 4 Ti", 1.07], ["4 Al, 2 Ti", 1.19], ["1 Ti", 1.36], ["1 Ti", 1.27], ["1 Al, 3 Ti", 1.6], ["2 Ti", 1.81], ["1 C, 3 Ti", 2.41], ["1 C, 3 Ti", 2.5]], "one_period_of_the_chain": [{"from": "1 Ti", "site_eV": 1.36, "jump_Å": 3.2, "through": "1 Ti", "converged_saddle_eV": 1.64}, {"from": "1 Ti", "site_eV": 0.8, "jump_Å": 3.8, "through": "6 Al, 1 C", "rough_path's_top_eV": 0.9}, {"from": "1 Al, 1 Ti", "site_eV": 0.03, "jump_Å": 0.6, "saddle": "none on the potential"}, {"from": "1 Al, 1 Ti", "site_eV": 1.43, "jump_Å": 1.5, "through": "2 Al, 2 Ti", "top_eV": 1.64}, {"from": "1 Al, 1 Ti", "site_eV": 1.59, "jump_Å": 0.4, "saddle": "none on the potential"}, {"from": "1 Ti", "site_eV": 1.15, "jump_Å": 3.4, "through": "1 Ti", "converged_saddle_eV": 1.63}, {"from": "3 Ti", "site_eV": 0.8, "jump_Å": 0.1, "saddle": "none on the potential"}, {"from": "3 Ti", "site_eV": 1.02, "jump_Å": 0.2, "through": "3 Ti", "top_eV": 1.7}, {"from": "2 Ti", "site_eV": 0.48, "jump_Å": 2.6, "through": "1 Al, 1 C, 1 Ti", "top_eV": 1.28}, {"from": "1 Al, 2 Ti", "site_eV": 1.17, "jump_Å": 1.8, "through": "1 Ti", "top_eV": 1.45}]}}}}, "doubts": ["Some of these results are doubtful; see the notes after them."], "notes_on_the_results": {"doubts": ["In cell 1, the guest at another site set off a fall of the glass's own, of 0.26 eV in r²SCAN on the searches' settings, so this cell isn't fully settled. Counted from that lower glass, the site was less deep. That glass's own saddles weren't calculated, so the activation energies are unsure by about as much as the fall.", "In cell 1, at the lowest site one of the host's Al atoms has moved 3.3 Å, to another place. The search can miss lower sites of that sort, and the way to this one wasn't calculated."]}, "run_times": ["r²SCAN relaxation of the glass alone, in VASP, 3 runs (110 atoms): 512 to 672 s each on 16 vCPUs (AMD EPYC, Intel Xeon).", "a map of the guest's sites and hops on the learned potential PET-MAD-S 1.6, 3 runs (111 atoms): 3,117 to 5,294 s each on 32 vCPUs (AMD EPYC, Intel Xeon).", "r²SCAN single points, relaxations and vibrations at the guest's sites, in VASP, 9 runs (111 atoms): 413 to 2,968 s each on 32 vCPUs (AMD EPYC, Intel Xeon).", "final r²SCAN single point without spin, in VASP, 12 runs (110 to 111 atoms): 628 to 1,232 s each on 32 vCPUs (AMD EPYC, Intel Xeon).", "final r²SCAN single point with spin, in VASP, 3 runs (110 atoms): 1,358 to 2,277 s each on 32 vCPUs (AMD EPYC, Intel Xeon).", "r²SCAN single points with and without spin, in VASP, 9 runs (110 to 111 atoms): 556 to 877 s each on 16 vCPUs (AMD EPYC, Intel Xeon).", "final PBEsol single point without spin, in VASP, 12 runs (110 to 111 atoms): 253 to 577 s each on 32 vCPUs (AMD EPYC, Intel Xeon).", "final RPBE single point without spin, in VASP, 12 runs (110 to 111 atoms): 237 to 478 s each on 32 vCPUs (AMD EPYC, Intel Xeon).", "r²SCAN relaxation of the glass with its guest taken out, in VASP, 26 runs (110 atoms): 498 to 3,184 s each on 16 vCPUs (AMD EPYC, Intel Xeon).", "r²SCAN single points, saddles and vibrations along the guest's chains of hops, in VASP, 3 runs (111 atoms): 5,493 to 13,486 s each on 32 vCPUs (AMD EPYC, Intel Xeon).", "the guest in the host's atoms' places, on the learned potential PET-MAD-S 1.6, 3 runs (111 atoms): 1,668 to 2,034 s each on 32 vCPUs (AMD EPYC, Intel Xeon).", "r²SCAN single points of the guest's gas or crystal, in VASP (1 atoms): 38 s on 16 vCPUs (Intel Xeon).", "PBEsol single points of the guest's gas or crystal, in VASP (1 atoms): 30 s on 16 vCPUs (AMD EPYC).", "RPBE single points of the guest's gas or crystal, in VASP (1 atoms): 28 s on 16 vCPUs (AMD EPYC)."]}